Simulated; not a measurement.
{"formula": "MgMnV4O12", "space_group": "C2", "property": "effective masses", "method": {"name": "r²SCAN+U without spin–orbit coupling or phonons, as the bare bands' conductivity masses, averaged over each edge's carriers at 300 K", "program": "The DFT code and BoltzTraP2 26.3.1"}, "notes": ["A carrier's mass is the harmonic mean over directions.", "The distance to the next band is the least at one k-point, among the states within 0.1 eV of the edge.", "A density-of-states mass is that of one band with both spins which would hold as many carriers.", "The moments are held in their order, which a real crystal may have lost at 300 K. Another order, even of nearly the same energy, can halve or double a heavy mass.", "These masses can depend strongly on the U, and with the same U two codes differed by a quarter in one of our tests. Real carriers in such a crystal may hop as small polarons, which are left out.", "Coordinates of k are in the reciprocal axes of the conventional cell.", "The remaining notes are on the crystal's structure and ground state.", "In our tests on oxides of divalent Mn or Ni, the gap in r²SCAN with a U was mostly too narrow, by up to 1.8 eV.", "r²SCAN+U can choose the wrong magnetic order, or give one to a crystal that really has none."], "caution": "Some of these results are doubtful; see the notes after them.", "structure": {"cell": {"a": 10.07, "b": 9.054, "c": 5.814, "beta": 110.85}, "sites": [["Mg", "2a", 0, 0, 0], ["Mn", "2b", 0, 0.8253, 0.5], ["V", "4c", 0.2017, 0.3229, 0.9932], ["V", "4c", 0.2032, 0.5014, 0.4971], ["O", "4c", 0.1182, 0.9897, 0.383], ["O", "4c", 0.1196, 0.835, 0.8957], ["O", "4c", 0.1366, 0.407, 0.6996], ["O", "4c", 0.1413, 0.4191, 0.202], ["O", "4c", 0.1466, 0.1511, 0.9734], ["O", "4c", 0.1503, 0.6743, 0.4736]], "relaxed_in": "r²SCAN+U (U = 1.7 eV on Mn and 1 eV on V)", "starting_structure": "a calculated one from the Materials Project"}, "values": {"electron_mass_mₑ": 7.3, "electron_masses_by_direction_mₑ": {"at 10° from c": 3.6, "at 10° from the normal to the bc plane": 14, "along b": 15}, "electron_density_of_states_mass_mₑ": 7.5, "effective_density_of_conduction_states_at_300_K_per_cm3": 5.1e+20, "conduction_bottom_at": "near k = (0.75, 0.04, −0.34)", "distance_to_the_next_conduction_band_of_its_spin_eV": 0.01, "distance_to_the_conduction_bottom_of_the_other_spin_eV": 0.05, "hole_mass_mₑ": 17, "hole_masses_by_direction_mₑ": {"along [10−1]": 11, "along b": 17, "at 24° from the normal to the ab plane": 32}, "hole_density_of_states_mass_mₑ": 8.8, "effective_density_of_valence_states_at_300_K_per_cm3": 6.6e+20, "valence_top_at": "near k = (0.23, 0, −0.38)", "distance_to_the_next_valence_band_of_its_spin_eV": 0.07, "distance_to_the_valence_top_of_the_other_spin_eV": 1.39}, "ground_state": {"method": "r²SCAN+U", "program": "dft", "energy_above_hull_meV_per_atom": 0, "magnetic_order": "ferromagnetic", "kind_of_order_is_decided_in_this_method": false}, "notes_on_the_results": {"notes": ["HSE06 puts the valence top at zone-boundary point k = (0, 0, 0.5), so the holes' masses may differ from these.", "The remaining notes are on the crystal's structure and ground state.", "The crystal's relaxation began in space group P1 with 18 atoms in the primitive cell, and ended within 0.03 Å of the higher symmetry of space group C2.", "The magnetic order is undecided, since the lowest states are too close to rank with confidence.", "The gap depends on the order: in r²SCAN+U and on the same k-points, another state, with opposed spins and no net moment, has a gap that is 0.06 eV wider."], "on_the_method": {"known_error": "We have no test on magnets or on bands as narrow as its electrons' and holes', whose masses depend strongly on the functional and the U, and whose real carriers often hop as small polarons."}}, "run_times": {"this_property": ["r²SCAN+U single point with band energies, 6 runs (18 atoms, 216 k-points, spin-polarised): from 45 s (bands at 2 k-points) to 1.7 min (bands at 320 k-points) on 16 vCPUs (AMD EPYC), summing to 8.0 min.", "BoltzTraP2, band interpolation and Boltzmann transport (18 atoms, 10 bands, 632 irreducible k-points): 9 s on 4 vCPUs (AMD EPYC).", "Together these used 2.1 vCPU-hours."]}}